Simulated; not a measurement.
{"formula": "Ca2CrTaO6", "space_group": "C2/m", "property": "phonon spectrum", "method": {"name": "harmonic phonons by finite displacements in r²SCAN+U", "program": "Our DFT code for the forces and phonopy 4.13 for the interpolation, with our own scripts for the force constants and sums", "known_error": "In our tests of r²SCAN, 11 of 136 crystals with a measured structure had an imaginary mode, and in 7 crystals whose lowest mode was at 20i to 73i cm⁻¹, VASP's lay within 9 cm⁻¹ of it."}, "notes": ["The force constants are from frozen waves at 8 distinct wavevectors, on a superlattice that is at least 10 Å across.", "Its magnetic state has less symmetry than its space group, as has any distortion that comes with it, which can split modes, and where it makes two kinds of one named point, the softer is listed.", "The LO–TO splitting is from Born charges and ε∞ found by perturbation theory in our DFT code with PBEsol+U, on the crystal as relaxed in PBEsol+U, with a U of 2.8 eV on Cr, so the longitudinal modes and the highest frequency are less sure than the rest.", "The zone's boundary is listed only where a wave doubles the cell.", "The dispersion's lines are in the reciprocal axes of the conventional cell, and run from Γ up to the wave that doubles the primitive cell. A point with * is interpolated, which is least sure for the lowest branches, and can make a real mode imaginary. At ζ = 0 the longitudinal modes have their shift for that direction. The moments make some equivalent directions unlike. Each line is only one of those, and its indices don't say which.", "A negative frequency is an imaginary one.", "Wavevectors q are in the reciprocal axes of the conventional cell.", "The values leave out spin–orbit coupling.", "The remaining notes are on the crystal's structure and ground state.", "In our tests on oxides, the gap in r²SCAN with a U missed measured ones by 0.5 eV on average, and was about as often too wide as too narrow.", "r²SCAN+U can choose the wrong magnetic order, or give one to a crystal that really has none."], "caution": "Some of these results are doubtful; see the notes after them.", "values": {"has_imaginary_modes": true, "most_imaginary_frequency_cm-1": -115, "most_imaginary_at": "q = (1, 0, 0)", "highest_frequency_cm-1": 854, "optical_frequencies_at_gamma_cm-1": [97, 109, 124, 188, 203, 203, 226, 227, 253, 264, 282, 292, 292, 305, 352, 375, 377, 392, 428, 447, 469, 564, 578, 615, 637, 653, 847], "frequencies_at_zone_boundary_cm-1": {"q = (1, 0, 0)": [-115, 91, 92, 142, 155, 156, 188, 194, 206, 222, 228, 255, 260, 313, 330, 330, 346, 350, 360, 396, 425, 450, 484, 498, 547, 570, 605, 657, 763, 837], "q = (1, 0, 1/2)": [41, 109, 129, 136, 139, 141, 180, 187, 214, 224, 227, 240, 246, 276, 312, 319, 347, 369, 372, 392, 414, 428, 478, 520, 597, 601, 625, 637, 785, 840], "q = (1/2, 1/2, 0)": [74, 105, 113, 132, 148, 192, 200, 204, 205, 228, 245, 247, 286, 294, 305, 320, 339, 357, 363, 402, 417, 447, 448, 484, 587, 620, 620, 650, 783, 836], "q = (0, 0, 1/2)": [86, 96, 99, 133, 143, 157, 163, 191, 200, 221, 236, 244, 262, 306, 309, 311, 352, 358, 384, 385, 399, 436, 490, 509, 592, 600, 621, 641, 789, 840], "q = (1/2, 1/2, 1/2)": [91, 97, 138, 155, 157, 163, 168, 178, 179, 235, 255, 261, 284, 298, 299, 317, 328, 358, 375, 382, 423, 430, 482, 500, 556, 578, 592, 644, 786, 827]}, "dispersion_cm-1": {"(ζ, 0, 0)": {"ζ = 0": [0, 0, 0, 97, 109, 124, 200, 203, 203, 226, 227, 253, 282, 290, 292, 305, 327, 361, 375, 391, 428, 447, 448, 469, 578, 614, 637, 653, 739, 847], "ζ = 1/2*": [-88, 88, 106, 132, 139, 170, 176, 184, 185, 218, 232, 262, 278, 297, 314, 327, 329, 367, 369, 380, 430, 462, 471, 475, 586, 604, 623, 669, 766, 853], "ζ = 1": [-115, 91, 92, 142, 155, 156, 188, 194, 206, 222, 228, 255, 260, 313, 330, 330, 346, 350, 360, 396, 425, 450, 484, 498, 547, 570, 605, 657, 763, 837]}, "(0, ζ, 0)": {"ζ = 0": [0, 0, 0, 97, 109, 172, 188, 203, 203, 226, 227, 258, 264, 288, 292, 305, 334, 353, 377, 392, 428, 429, 447, 469, 564, 615, 637, 653, 759, 847], "ζ = 1/2*": [80, 95, 125, 133, 149, 170, 182, 192, 215, 215, 255, 269, 288, 301, 314, 319, 324, 343, 343, 403, 412, 442, 471, 476, 552, 610, 616, 638, 777, 825], "ζ = 1": [-115, 91, 92, 142, 155, 156, 188, 194, 206, 222, 228, 255, 260, 313, 330, 330, 346, 350, 360, 396, 425, 450, 484, 498, 547, 570, 605, 657, 763, 837]}, "(0, 0, ζ)": {"ζ = 0": [0, 0, 0, 97, 109, 124, 195, 203, 203, 226, 229, 253, 277, 282, 292, 305, 325, 363, 375, 382, 428, 447, 469, 480, 575, 578, 637, 653, 763, 847], "ζ = 1/4*": [59, 79, 105, 114, 124, 161, 182, 186, 193, 204, 213, 255, 275, 296, 307, 314, 325, 369, 371, 382, 418, 447, 479, 495, 580, 588, 632, 648, 774, 845], "ζ = 1/2": [86, 96, 99, 133, 143, 157, 163, 191, 200, 221, 236, 244, 262, 306, 309, 311, 352, 358, 384, 385, 399, 436, 490, 509, 592, 600, 621, 641, 789, 840]}}, "density_of_states": {"bin_width_cm-1": 50, "percent_of_modes": [0, 4, 10, 12, 11, 8, 11, 9, 7, 6, 1, 6, 7, 1, 0, 3, 3, 0], "percent_imaginary": 0.5}, "mean_frequency_cm-1": null, "zero_point_energy_meV_per_atom": null, "vibrational_entropy_J_per_K_mol_atoms": null, "isochoric_heat_capacity_J_per_K_mol_atoms": null}, "structure": {"cell": {"a": 9.427, "b": 5.482, "c": 5.483, "beta": 125.36}, "sites": [["Ca", "4i", 0.2509, 0, 0.7659], ["Cr", "2a", 0, 0, 0], ["Ta", "2d", 0, 0.5, 0.5], ["O", "4i", 0.2507, 0, 0.3418], ["O", "8j", 0.0496, 0.2497, 0.7992]], "relaxed_in": "r²SCAN+U (U = 1 eV on Cr)", "starting_structure": "a calculated one from the Alexandria database"}, "ground_state": {"method": "r²SCAN+U", "program": "our DFT code", "energy_above_hull_meV_per_atom": 15, "magnetic_order": "antiferromagnetic"}, "notes_on_the_results": {"notes": ["There are imaginary modes at 1 of the 8 wavevectors that were calculated. The lowest calculated mode is 115i cm⁻¹ at the zone-boundary point q = (1, 0, 0). It has 63% of its kinetic energy on O and 37% on Ca. O moves furthest. So the crystal would distort at 0 K, unless zero-point motion prevents it. Heat can make such a structure stable, which harmonic phonons can't show.", "The optical frequencies at Γ are without the shift of the longitudinal modes, which takes none above the highest.", "The sums over the modes don't count as values, since they need every mode to be real. With every imaginary mode, which is 0.5% of all, taken as a real one of the same size, the sums over the zone give a mean frequency of 351 cm⁻¹, a zero-point energy of 65.3 meV per atom, and at 298 K an entropy of 19.5 and a heat capacity of 19.3 J/(K·mol of atoms). The lowest gap in the spectrum runs from 520 to 547 cm⁻¹.", "The forces are those of its calculated antiferromagnetic order at 0 K.", "The remaining notes are on the crystal's structure and ground state.", "The crystal lies 15 meV per atom above another structure of this formula, one from the Materials Project in space group P2_1/c."]}, "run_times": {"this_property": ["Our DFT code, r²SCAN+U single point, 151 runs (spin-polarised): from 12 s (20 atoms, 96 k-points) to 47 s (40 atoms, 48 k-points) on 16 vCPUs, summing to 69 min.", "Our DFT code, PBEsol+U single point (20 atoms, 36 k-points, spin-polarised): 14 s on 4 vCPUs (AMD EPYC).", "Our DFT code, PBEsol+U single point (20 atoms, 180 k-points, spin-polarised): 25 s on 16 vCPUs (AMD EPYC).", "Our DFT code, PBEsol+U relaxation (20 atoms, 36 k-points, spin-polarised, 5 steps): 11 s on 16 vCPUs (AMD EPYC).", "Our DFT code, PBEsol+U single point with band energies, 2 runs (20 atoms, 180 k-points, spin-polarised): 28 s (bands at 52 k-points) and 37 s (bands at 155 k-points) on 16 vCPUs (AMD EPYC).", "Our DFT code, PBEsol+U DFPT permittivity and Born charges with their ground state (20 atoms, 64 k-points, further k-points of its own for the field's response, spin-polarised): 3.7 min on 16 vCPUs (Intel Xeon).", "phonopy, phonon spectrum and thermal properties from given force constants (10 atoms): 5 s on 4 vCPUs (AMD EPYC).", "phonopy, phonon density of states from given force constants (10 atoms): 3 s on 4 vCPUs (AMD EPYC).", "phonopy, phonon dispersion from given force constants (10 atoms): 1 s on 4 vCPUs (AMD EPYC).", "Together these used 20 vCPU-hours."]}}